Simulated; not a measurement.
{"formula": "BiCu5S4", "space_group": "Pmmn", "property": "orbital make-up of the electronic states", "method": {"name": "r²SCAN, with Löwdin's projections of the states", "program": "our DFT code", "known_error": "In our tests on 61 crystals, our DFT code and VASP agreed within 0.05 eV on a centre and 1 point on a share nine times in ten, but another choice of orbitals often changes a share by 10 to 60% of itself, and typically moves a centre by 0.1 eV, or by 0.3 for an early metal's d and 0.7 for a metal's p."}, "notes": ["Our DFT code projects the states on free atoms' orbitals, made orthogonal by Löwdin's method, and our own script averages over energy, so counts and shares are approximate.", "A shell's centre is the mean energy of the middle 80% of its filled states, over all its element's atoms, and its marks are the means around their 10% and 90% points. Its count includes its share of the bonds, so a formally empty shell has one too.", "Energies are from the valence-band top, and states are counted down to −12 eV, or −17 for Bi 6s, Bi 6p and S 3p. A shell may have gaps between its marks, so its centre is a mean and needn't be a level. Weight in a distant band can pull a mark far out, and the centre too.", "The shares of the highest filled and the lowest empty state are means over any states that are degenerate with them. Those within 0.3 eV can differ, since a flatter band nearby can outweigh that state.", "The rest of the states lies in shells that aren't named, such as most elements' outer s, or in no orbital, as between the atoms. Most metals' empty p shells aren't projected on, so their neighbours' counts and shares take in part of that weight.", "These states are calculated without spin–orbit coupling, which would split Bi 6p, and could mix or swap the make-up of the band edges.", "The remaining notes are on the crystal's structure and ground state.", "r²SCAN puts Cu's and Ag's filled d levels too high, so such a compound's gap is typically 0.6 to 1.1 eV too narrow, and can close."], "structure": {"origin_choice": 2, "cell": {"a": 7.63, "b": 9.546, "c": 5.088}, "sites": [["Bi", "2a", 0.25, 0.25, 0.1654], ["Cu", "2b", 0.25, 0.75, 0.7302], ["Cu", "8g", 0.0275, 0.0737, 0.7956], ["S", "4e", 0.25, 0.5482, 0.9893], ["S", "4f", 0.5028, 0.25, 0.5201]], "relaxed_in": "r²SCAN", "starting_structure": "a calculated one from the Alexandria database"}, "values": {"filled_shells": {"Bi 6s": {"electrons_per_atom": 1.9, "centre_eV": -11.26, "lower_mark_eV": -14.8, "upper_mark_eV": -4.7}, "Bi 6p": {"electrons_per_atom": 2.5, "centre_eV": null, "lower_mark_eV": null, "upper_mark_eV": -1.2}, "Cu 3d": {"electrons_per_atom": 9.7, "centre_eV": -2.5, "lower_mark_eV": -4.2, "upper_mark_eV": -1.3}, "S 3p": {"electrons_per_atom": 4.9, "centre_eV": -4.36, "lower_mark_eV": -6.4, "upper_mark_eV": -1.0}}, "shares_within_0.3_eV_of_the_valence_band_top_percent": {"Cu 3d": 50, "S 3p": 40, "Bi 6p": 4, "the rest": 5}, "shares_within_0.3_eV_of_the_conduction_band_bottom_percent": {"Bi 6p": 37, "Cu 3d": 20, "S 3p": 19, "the rest": 24}, "shares_of_the_highest_filled_state_percent": {"Cu 3d": 47, "S 3p": 36, "Bi 6p": 10, "the rest": 6}, "shares_of_the_lowest_empty_state_percent": {"Bi 6p": 40, "Cu 3d": 20, "S 3p": 11, "the rest": 29}}, "ground_state": {"method": "r²SCAN", "program": "our DFT code", "energy_above_hull_meV_per_atom": 98, "magnetic_order": "none"}, "notes_on_the_results": {"notes": ["Part of Bi 6p lies far down, among the s bands, which pull its lower mark down to −10.4 eV, and can pull its centre too, which comes out at −4.54 eV, so neither is given as a value.", "The remaining notes are on the crystal's structure and ground state.", "Spin–orbit coupling takes the ground state's density of states at the Fermi level from 0.00 to 0.04 per eV per atom."]}, "run_times": {"this_property": ["Our DFT code, r²SCAN single point with density of states (20 atoms, 72 k-points, 528-point k-mesh for the density of states): 51 s on 16 vCPUs (AMD EPYC)."]}}